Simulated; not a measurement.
{"formula": "HfWO4", "space_group": "Cmmm", "property": "Bader charges", "method": {"name": "r²SCAN+U (U = 3 eV on W), with Bader's analysis of the density", "program": "our DFT code", "known_error": "In our tests on over 100 crystals, our DFT code's and VASP's mean charges of an element differed by 0.01 e in the median, and by about 0.3 e at most, in perchlorates, where our DFT code's match a calculation with all the electrons."}, "notes": ["A Bader charge is not an oxidation state: in a salt it's usually smaller, and in an alloy it also counts how the atoms share the space.", "Our own script averages the atoms' charges, and gives any maximum of the density on a bond between two like atoms of a non-metal or metalloid to those atoms.", "The values leave out spin–orbit coupling.", "The remaining notes are on the crystal's structure and ground state.", "The gap in r²SCAN+U may be too narrow, but a U on Mo or W can also open a gap in a crystal that is really a metal.", "The magnetic orders were compared without spin–orbit coupling, which is strong on W, and can change which is lowest.", "r²SCAN+U can choose the wrong magnetic order, or give one to a crystal that really has none."], "caution": "The crystal's structure or ground state is in some doubt; see the notes after the results.", "structure": {"cell": {"a": 6.707, "b": 6.792, "c": 3.211}, "sites": [["Hf", "2a", 0, 0, 0], ["W", "2c", 0.5, 0, 0.5], ["O", "4h", 0.1996, 0, 0.5], ["O", "4i", 0, 0.3049, 0]], "relaxed_in": "r²SCAN+U (U = 3 eV on W)", "starting_structure": "a calculated one from the Alexandria database"}, "values": {"mean_charges_e": {"Hf": 2.75, "W": 2.54, "O": -1.32}, "mean_basin_volumes_Å3": {"Hf": 10.0, "W": 11.3, "O": 13.0}}, "ground_state": {"method": "r²SCAN+U", "program": "our DFT code", "energy_above_hull_meV_per_atom": 67, "magnetic_order": "antiferromagnetic"}, "notes_on_the_results": {"notes": ["The remaining notes are on the crystal's structure and ground state.", "A U works against bonds between atoms of Mo or W, and favours moments in their place: in our tests with r²SCAN, it removed the pairs of MoO₂'s measured structure, and took the real La₂Mo₂O₇ from 9 to 67 meV per atom above the hull. Here such atoms have moments and lie near enough to bond, so those moments, the structure and any gap may be false, and the crystal may seem more stable than it is."]}, "run_times": {"this_property": ["Our DFT code, r²SCAN+U single point with Bader charges (12 atoms, 672 k-points, spin-polarised): 31 s on 16 vCPUs (AMD EPYC)."]}}